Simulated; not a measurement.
{"formula": "Fr2PaF6", "space_group": "P-3m1", "property": "effective masses", "method": {"name": "r²SCAN without spin–orbit coupling or phonons, as the bare bands' conductivity masses, averaged over each edge's carriers at 300 K", "program": "The DFT code and BoltzTraP2 26.3.1"}, "notes": ["A carrier's mass is the harmonic mean over directions.", "The distance to the next band is the least at one k-point, among the states within 0.1 eV of the edge.", "A density-of-states mass is that of one band with both spins which would hold as many carriers.", "The moments are held in their order, which a real crystal may have lost at 300 K. Another order, even of nearly the same energy, can halve or double a heavy mass.", "Values are capped at 50 mₑ. A heavier mass is only rough, and the interpolation's noise can make it far too light.", "In reality an actinide's 5f bands are much changed by spin–orbit coupling and by correlation, which are left out, so the figures for any edge that is made of them are only a rough guide.", "The remaining notes are on the crystal's structure and ground state.", "Nearly all the compounds of Fr from which the hull is built are copies of like elements' compounds, so a missing competing phase is likelier than usual.", "Few compounds of Pa have been made, so a missing competing phase is likelier than usual.", "A partly filled 5f shell has several states in r²SCAN, and a calculation can end in one that is up to 0.1 eV per atom above the lowest, with another gap and another ranking of the magnetic orders.", "r²SCAN puts the filled 5f levels of protactinium too high and the empty ones too low, so the real gap may be much wider than r²SCAN's, as it was by 1.5 to 2 eV in our tests of three dioxides.", "With spin–orbit coupling a gap in r²SCAN is usually too narrow, so it needn't be nearer the real one than the gap without.", "r²SCAN can choose the wrong magnetic order, or give one to a crystal that really has none."], "caution": "Some of these results are doubtful; see the notes after them.", "values": {"electron_mass_mₑ": 8.0, "electron_masses_by_direction_mₑ": {"in the ab plane": 8.7, "along c": 6.8}, "electron_density_of_states_mass_mₑ": 2.0, "effective_density_of_conduction_states_at_300_K_per_cm3": 7.3e+19, "conduction_bottom_at": "Γ", "distance_to_the_next_conduction_band_of_its_spin_eV": 0.04, "distance_to_the_conduction_bottom_of_the_other_spin_eV": 0.06, "hole_mass_mₑ": "over 50", "hole_masses_by_direction_mₑ": {"in the ab plane": "over 50", "along c": 20}, "hole_density_of_states_mass_mₑ": 16, "effective_density_of_valence_states_at_300_K_per_cm3": 1.6e+21, "valence_top_at": "K", "distance_to_the_next_valence_band_of_its_spin_eV": "over 3", "distance_to_the_valence_top_of_the_other_spin_eV": "over 3"}, "structure": {"cell": {"a": 6.778, "c": 5.035}, "sites": [["Fr", "2d", "1/3", "2/3", 0.2981], ["Pa", "1a", 0, 0, 0], ["F", "6i", 0.1584, 0.8416, 0.7669]], "relaxed_in": "r²SCAN", "starting_structure": "a guess, made by putting other elements into another crystal's structure, with its cell estimated from like compounds, by learned potentials and a fit to DFT's volumes"}, "ground_state": {"method": "r²SCAN", "program": "dft", "energy_above_hull_meV_per_atom": 0, "magnetic_order": "ferromagnetic", "kind_of_order_is_decided_in_this_method": false}, "notes_on_the_results": {"notes": ["Holes, whose edge lies at K: 670 mₑ in the ab plane and 19.8 along c, with a harmonic mean of 56. Their density-of-states mass, that of one band with both spins which would hold as many carriers as all their valleys do, is 16.0 mₑ. At the edge's own wavevector, the next band of its spin lies 5.51 eV lower. Among the states within 0.1 eV of the edge, that vertical distance falls to about 5.41 eV. The other spin's edge lies about 5.41 eV lower.", "The gap of these bands, 1.75 eV, is well under HSE06's, 3.07, so their edges may be other states than the real ones, or have other shapes.", "The remaining notes are on the crystal's structure and ground state.", "The ground state's moments on protactinium are the spins alone, without the orbital moments that spin–orbit coupling brings. The real moments on protactinium, and their order, may be quite different, or they may vanish.", "The magnetic order is undecided, since the lowest states are too close to rank with confidence.", "The gap depends on the order: in r²SCAN and on the same k-points, another state, with opposed spins and no net moment, has a gap that is 0.06 eV wider."], "on_the_method": {"known_error": "We have no test on magnets or on bands as narrow as its electrons' and holes', whose masses depend strongly on the functional, and whose real carriers often hop as small polarons."}}, "run_times": {"this_property": ["r²SCAN single point with band energies, 5 runs (9 atoms, 288 k-points, spin-polarised): from 11 s (bands at 37 k-points) to 47 s (bands at 320 k-points) on 16 vCPUs, summing to 2.3 min.", "r²SCAN single point with band energies (9 atoms, 288 k-points, bands at 10 k-points, spin-polarised): 76 s on 4 vCPUs (Intel Xeon).", "BoltzTraP2, band interpolation and Boltzmann transport (9 atoms, 12 bands, 133 irreducible k-points): 14 s on 4 vCPUs (AMD EPYC).", "Together these used 43 vCPU-minutes."]}}